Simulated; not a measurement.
{"formula": "Pt2Ag6Au", "space_group": "C2/m", "property": "orbital make-up of the electronic states", "method": {"name": "r²SCAN, with Löwdin's projections of the states", "program": "our DFT code", "known_error": "In our tests on 61 crystals, our DFT code and VASP agreed within 0.05 eV on a centre and 1 point on a share nine times in ten, but another choice of orbitals often changes a share by 10 to 60% of itself, and typically moves a centre by 0.1 eV, or by 0.3 for an early metal's d and 0.7 for a metal's p."}, "notes": ["Our DFT code projects the states on free atoms' orbitals, made orthogonal by Löwdin's method, and our own script averages over energy, so counts and shares are approximate.", "A shell's centre is the mean energy of the middle 80% of its filled states, over all its element's atoms, and its marks are the means around their 10% and 90% points. Its count includes its share of the bonds, so a formally empty shell has one too.", "Energies are from the Fermi level, and states are counted down to −12 eV. A shell may have gaps between its marks, so its centre is a mean and needn't be a level. Weight in a distant band can pull a mark far out, and the centre too.", "Densities of states are of both spins, and are converged to about 5%, except beside narrow peaks and in dips. Those at the Fermi level are averaged over about 0.1 eV, so beside a steep edge they take in its tail.", "These states are calculated without spin–orbit coupling, which would split Au 5d and Pt 5d."], "caution": "Some of these results are doubtful; see the notes after them.", "values": {"filled_shells": {"Pt 5d": {"electrons_per_atom": 9.3, "centre_eV": -2.26, "lower_mark_eV": -5.2, "upper_mark_eV": -1.1}, "Ag 4d": {"electrons_per_atom": 9.9, "centre_eV": -4.58, "lower_mark_eV": -6.0, "upper_mark_eV": -2.8}, "Au 5d": {"electrons_per_atom": 9.7, "centre_eV": -4.3, "lower_mark_eV": -6.0, "upper_mark_eV": -2.1}}, "states_at_the_fermi_level_per_eV_per_atom": 0.27, "mean_states_per_eV_per_atom_in_ranges_from_the_fermi_level": {"−1.5 to 0 eV": 0.75, "−0.3 to 0 eV": 0.25, "0 to 0.3 eV": 0.29, "0 to 1.5 eV": 0.27}, "shares_at_the_fermi_level_percent": {"Pt 5d": 25, "Ag 4d": 12, "Au 5d": 4, "the rest": 59}, "states_at_the_fermi_level_per_eV_per_atom_of_its_element": {"Pt 5d": 0.31, "Ag 4d": 0.047, "Au 5d": 0.1}}, "structure": {"cell": {"a": 9.136, "b": 4.065, "c": 8.613, "beta": 109.68}, "sites": [["Pt", "4i", 0.3359, 0, 0.7789], ["Ag", "4i", 0.0021, 0, 0.6673], ["Ag", "4i", 0.3303, 0, 0.4437], ["Ag", "4i", 0.332, 0, 0.1123], ["Au", "2a", 0, 0, 0]], "relaxed_in": "r²SCAN", "starting_structure": "a calculated one from the Alexandria database"}, "ground_state": {"method": "r²SCAN", "program": "our DFT code", "energy_above_hull_meV_per_atom": 37, "magnetic_order": "none"}, "notes_on_the_results": {"notes": ["Within 1.5 eV of the Fermi level the density of states, per eV and atom and averaged over about 0.1 eV, is highest (2.21) at −1.40 eV. It stays above half of that from −1.88 to −1.18 eV, which reaches beyond those 1.5 eV. Within 1.5 eV of the Fermi level it is lowest (0.24) at the upper end of that range.", "The rest of the states lies in shells that aren't named, such as most elements' outer s, or in no orbital, as between the atoms. At the Fermi level it is so large that the named shells are a poor description. Most metals' empty p shells aren't projected on, so their neighbours' counts and shares take in part of that weight."]}, "run_times": {"this_property": ["Our DFT code, r²SCAN single point with density of states (9 atoms, 10×10×10 k-mesh, 19×19×19 k-mesh for the density of states): 1.8 min on 16 vCPUs (AMD EPYC)."]}}